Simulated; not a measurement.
{"formula": "Sb3AsS6", "space_group": "P2_1/m", "property": "band gap", "method": {"name": "HSE06, without phonons or spin–orbit coupling, but for the values that name the coupling", "program": "dft"}, "notes": ["HSE06's band edges were sought on its k-mesh, at points where the ground state's bands lie at or near their edges, and where its own levels pointed to a narrower gap. So a place that symmetry doesn't fix is usually taken from those bands, and is only rough.", "The change that spin–orbit coupling makes to the gap is from HSE06 made self-consistent with it.", "Coordinates of k are in the reciprocal axes of the conventional cell."], "caution": "The crystal's structure or ground state is in some doubt; see the notes after the results.", "structure": {"cell": {"a": 11.355, "b": 3.761, "c": 11.848, "beta": 102.1}, "sites": [["Sb", "2e", 0.0616, 0.25, 0.1459], ["Sb", "2e", 0.4484, 0.25, 0.6696], ["Sb", "2e", 0.8478, 0.25, 0.4209], ["As", "2e", 0.6818, 0.25, 0.9557], ["S", "2e", 0.1076, 0.25, 0.4256], ["S", "2e", 0.114, 0.25, 0.9549], ["S", "2e", 0.2736, 0.25, 0.7514], ["S", "2e", 0.4476, 0.25, 0.111], ["S", "2e", 0.6315, 0.25, 0.4755], ["S", "2e", 0.7678, 0.25, 0.7962]], "relaxed_in": "r²SCAN+rVV10", "starting_structure": "a calculated one from the Alexandria database"}, "values": {"band_gap_eV": 0.83, "gap_type": "indirect", "valence_top_at": "near k = (0.5, 0.14, −0.5)", "conduction_bottom_at": "near k = (0.25, 0, 0)", "least_direct_gap_eV": 0.97, "least_direct_gap_at": "near k = (0.25, 0, 0)", "band_gap_with_spin_orbit_eV": 0.82, "least_direct_gap_with_spin_orbit_eV": 0.95}, "ground_state": {"method": "r²SCAN+rVV10", "program": "dft", "energy_above_hull_meV_per_atom": 73, "band_gap_eV": 0.45, "band_gap_with_spin_orbit_eV": 0.43, "magnetic_order": "none"}, "notes_on_the_results": {"notes": ["The remaining notes are on the crystal's structure and ground state.", "The crystal's relaxation moved far from the starting structure.", "Started from a learned potential's guess instead, DFT relaxes the crystal into another form, with space group P2_1/m and 25.17 Å³ per atom, which is 9 meV per atom lower.", "Another structure of this formula, one from the Materials Project in space group Pmc2_1, lies 52 meV per atom below the crystal."], "on_the_method": {"known_error": "In our tests on 27 semiconductors to which it gave under 1 eV, HSE06 missed the measured gap by 0.2 eV on average."}}, "run_times": {"this_property": ["HSE06 single point with band energies (20 atoms, 36 k-points, bands at 6 k-points): 65 s on 32 vCPUs (AMD EPYC).", "HSE06 single point with band energies (20 atoms, 15 k-points, bands at 3 k-points): 28 s on 16 vCPUs (AMD EPYC).", "HSE06+SOC single point with band energies (20 atoms, 15 k-points, bands at 3 k-points): 14 min on 8 vCPUs (AMD EPYC).", "Together these used 2.5 vCPU-hours."]}}